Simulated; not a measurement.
{"formula": "Na2CdSnBr6", "space_group": "R3", "property": "band gap", "method": {"name": "HSE06, without phonons or spin–orbit coupling, but for the values that name the coupling", "program": "dft", "known_error": "In our tests on 31 oxides and halides of Zn, Cd, Ga, In, Ge, Sn or Sb, HSE06's gap was nearly always narrower than the measured one, by 0.55 eV on average."}, "notes": ["The change that spin–orbit coupling makes to the gap is from HSE06 made self-consistent with it.", "Coordinates of k are in the reciprocal axes of the conventional cell."], "structure": {"cell": {"a": 7.255, "c": 19.73}, "sites": [["Na", "3a", 0, 0, 0], ["Na", "3a", 0, 0, 0.4954], ["Cd", "3a", 0, 0, 0.6904], ["Sn", "3a", 0, 0, 0.1927], ["Br", "9b", 0.021, 0.3356, 0.7607], ["Br", "9b", 0.0325, 0.669, 0.2655]], "relaxed_in": "r²SCAN+rVV10", "starting_structure": "a calculated one from the Alexandria database"}, "values": {"band_gap_eV": 3.06, "gap_type": "indirect", "valence_top_at": "zone-boundary point k = (0, 0.5, 1)", "conduction_bottom_at": "zone-boundary point k = (0.5, 0, 0.5)", "least_direct_gap_eV": 3.39, "least_direct_gap_at": "zone-boundary point k = (0.5, 0, 0.5)", "band_gap_with_spin_orbit_eV": 3.02, "least_direct_gap_with_spin_orbit_eV": 3.35}, "ground_state": {"method": "r²SCAN+rVV10", "program": "dft", "energy_above_hull_meV_per_atom": 39, "band_gap_eV": 2.58, "band_gap_with_spin_orbit_eV": 2.54, "magnetic_order": "none"}, "run_times": {"this_property": ["HSE06 single point with band energies, 2 runs (10 atoms): 21 s (16 k-points, bands at 1 k-point) and 55 s (50 k-points, bands at 2 k-points) on 16 vCPUs (Intel Xeon).", "HSE06+SOC single point with band energies (10 atoms, 16 k-points, bands at 1 k-point): 2.2 min on 16 vCPUs (Intel Xeon).", "Together these used 56 vCPU-minutes."]}}